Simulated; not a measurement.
{"formula": "Ti2Ni12P7", "space_group": "P-6", "property": "relaxed structure and formation energy", "method": {"name": "r²SCAN", "program": "dft", "known_error": "On compounds other than oxides and halides in our tests, it missed measured formation enthalpies by 0.06 eV per atom and volumes by 1.6% on average. Its competing phases and elements may have used any of our builds. Put on one zero, their energies agreed within 0.13 meV per atom in nine of ten, but about one magnetic run in fifty ended in another state."}, "notes": ["A learned potential took the relaxation's first steps, and DFT finished it. No distortion of lower symmetry was looked for, except any that an order of spins or orbitals brings, so the crystal may be unstable against one.", "The hull is built from a list of measured and predicted phases of these elements, in the same method. Most of those were relaxed by a learned potential and then loosely by DFT, which in a few left the potential's cell as it was.", "In our tests the cohesive energies of 22 transition metals missed by 0.4 eV per atom on average, and a compound carries its elements' errors in proportion.", "The states at the Fermi level are averaged over about 0.1 eV.", "A label such as Ti1 counts that element's sites, in the structure's order.", "The formation energy is relative to ω-Ti (lower in r²SCAN than its usual form), ferromagnetic fcc Ni and black P (measured enthalpies usually start from red P or else from white P, which lies higher).", "Our list of phases has no other structure of this formula, so none was compared."], "structure": {"cell": {"a": 8.909, "c": 3.475}, "sites": [["Ti", "1a", 0, 0, 0], ["Ti", "1d", "1/3", "2/3", 0.5], ["Ni", "3j", 0.0992, 0.3952, 0], ["Ni", "3j", 0.3897, 0.2176, 0], ["Ni", "3k", 0.0557, 0.7709, 0.5], ["Ni", "3k", 0.535, 0.1129, 0.5], ["P", "1e", "2/3", "1/3", 0], ["P", "3j", 0.0869, 0.6287, 0], ["P", "3k", 0.2492, 0.0434, 0.5]], "relaxed_in": "r²SCAN", "before_relaxation": {"source": "a guess, made by putting other elements into another crystal's structure, and relaxing or resizing it with learned potentials", "space_group": "P-6", "cell": {"a": 8.889, "c": 3.493}, "sites": [["Ti", "1a", 0, 0, 0], ["Ti", "1d", "1/3", "2/3", 0.5], ["Ni", "3j", 0.1035, 0.3979, 0], ["Ni", "3j", 0.3898, 0.2136, 0], ["Ni", "3k", 0.0522, 0.7704, 0.5], ["Ni", "3k", 0.5371, 0.1088, 0.5], ["P", "1e", "2/3", "1/3", 0], ["P", "3j", 0.0837, 0.6277, 0], ["P", "3k", 0.2507, 0.0413, 0.5]]}}, "values": {"formation_energy_eV_per_atom": -0.704, "energy_above_hull_meV_per_atom": 0, "cohesive_energy_eV_per_atom": 4.94, "band_gap_eV": 0.0, "states_at_fermi_level_per_eV_per_atom": 0.4, "unenhanced_sommerfeld_coefficient_mJ_per_K2_per_mol_of_atoms": 0.93, "density_g_per_cm3": 7.07, "volume_Å3_per_atom": 11.38, "magnetic_order": "none", "dimensions_of_bonding": 3, "is_polar": false, "nearest_neighbours_Å": {"Ni–P": 2.14, "Ti–P": 2.69}, "neighbours": {"Ti1": "6 P at 2.69 Å, 12 Ni (6 at 2.91, 3 at 3.01 and 3 at 3.17 Å) and 2 Ti at 3.48 Å [TiP₆ trigonal prism]", "Ti2": "6 P at 2.69 Å, 9 Ni (6 at 2.86 and 3 at 3.05 Å) and 2 Ti at 3.48 Å [TiP₆ trigonal prism; 3 more Ni at 3.45 Å]", "Ni1": "4 P (1 at 2.14, 1 at 2.20 and 2 at 2.31 Å), 5 Ni (1 at 2.51, 2 at 2.54 and 2 at 2.66 Å) and 2 Ti at 2.86 Å [NiP₄ tetrahedron, angles 98 to 116°]", "Ni2": "4 P (1 at 2.15, 1 at 2.23 and 2 at 2.25 Å), 7 Ni (3 at 2.51, 2 at 2.60 and 2 at 2.64 Å) and 1 Ti at 3.01 Å [NiP₄ tetrahedron, angles 99 to 116°]", "Ni3": "4 P (1 at 2.16 and 3 at 2.25 Å), 5 Ni (2 at 2.51, 2 at 2.54 and 1 at 2.69 Å) and 3 Ti (2 at 2.91 and 1 at 3.05 Å) [NiP₄ tetrahedron, angles 101 to 112°]", "Ni4": "5 P (1 at 2.30, 2 at 2.44 and 2 at 2.51 Å) and 9 Ni at 2.60 to 2.96 Å", "P1": "9 Ni (3 at 2.15 and 6 at 2.44 Å) [PNi₉ tricapped trigonal prism]", "P2": "7 Ni at 2.14 to 2.51 Å and 2 Ti at 2.69 Å", "P3": "7 Ni at 2.16 to 2.31 Å and 2 Ti at 2.69 Å"}, "lowest_mixture_of_other_formulas": [{"formula": "Ni2P", "space_group": "Fm-3m", "share_of_atoms": 0.714, "formation_energy_eV_per_atom": -0.524, "structure_is_from": "Alexandria"}, {"formula": "TiNiP", "space_group": "Pnma", "share_of_atoms": 0.286, "formation_energy_eV_per_atom": -1.131, "structure_is_from": "the Materials Project"}], "energy_above_that_mixture_meV_per_atom": -6}, "notes_on_the_results": {"notes": ["Through its 6 P, each Ti shares faces with 2 Ti, edges with 12 Ni, and corners with 18 Ni. Through their 4 P, Ni1 and Ni3 each share edges with 3 Ti and 5 Ni, and corners with 2 Ti and 14 Ni (Ni–P–Ni 98 to 140°). Through its 4 P, Ni2 shares edges with 1 Ti and 7 Ni, and corners with 4 Ti and 12 Ni (Ni–P–Ni 101 to 140°). Through its 5 P, Ni4 shares edges with 1 Ti and 11 Ni, and corners with 4 Ti and 12 Ni (Ni–P–Ni 110 to 139°).", "The Ni₂P in the mixture lies 33 meV per atom below a measured form, which is in space group P-62m (COD 1537576).", "The relaxed crystal is itself among the listed phases, one built by analogy with a form of Ti₂Co₁₂P₇.", "No lower state came from starting with parallel or opposed spins."]}, "run_times": {"relaxation_and_ground_state": ["The learned potential PET-OMat, first guess at the structure, which DFT may not use (21 atoms): 7 s on 4 vCPUs (AMD EPYC).", "r²SCAN single point, 2 runs (21 atoms): 45 s (160 k-points, light settings) and 67 s (63 k-points, spin-polarised) on 4 vCPUs (Intel Xeon).", "r²SCAN single point, 7 runs: from 14 s (21 atoms, 160 k-points, spin-polarised, light settings) to 2.6 min (42 atoms, 80 k-points, spin-polarised, light settings) on 16 vCPUs, summing to 6.1 min.", "r²SCAN relaxation (21 atoms, 275 k-points, 5 steps): 21 s on 16 vCPUs (Intel Xeon).", "r²SCAN single point with band energies (21 atoms, 275 k-points, bands at 144 k-points): 35 s on 16 vCPUs (Intel Xeon).", "Together these used 2.0 vCPU-hours."]}}